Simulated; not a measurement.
{"formula": "KBaAs", "space_group": "P6_3/mmc", "property": "refractive index and optical absorption", "method": {"name": "r²SCAN+rVV10 by independent particles, moved to HSE06's gap, without excitons, local fields, phonons or spin–orbit coupling", "program": "dft", "known_error": "In our tests on 54 crystals with direct gaps over 1.2 eV, it missed the refractive index measured below the gap by 3% on average, while Abbe numbers were about a quarter too high, and absorption near the edge was often only half the measured."}, "notes": ["The onsets share the error of HSE06's gap. In our tests on 150 semiconductors to which it gave 1 to 4 eV, HSE06 missed the measured gap by 0.3 eV on average, and was up to about 1 eV too narrow in ionic ones."], "caution": "Some of these results are doubtful; see the notes after them.", "values": {"refractive_index_at_long_wavelengths": 2.74, "electronic_permittivity": 7.52, "refractive_index_at_589_nm": 3.32, "refractive_index_at_589_nm_by_polarisation": {"across c": 3.46, "along c": 3.03}, "birefringence_at_long_wavelengths": 0.041, "birefringence_at_589_nm": 0.426, "abbe_number": null, "onset_of_direct_absorption_at_1_per_μm_eV": 1.41, "onset_above_band_gap_eV": 0.31, "onset_of_direct_absorption_at_10_per_μm_eV": 2.1, "direct_absorption_at_589_nm_per_μm": 10, "efficiency_of_an_ideal_solar_cell_0.5_μm_thick_by_direct_absorption_percent": 23.6}, "structure": {"cell": {"a": 5.669, "c": 7.062}, "sites": [["K", "2a", 0, 0, 0], ["Ba", "2c", "1/3", "2/3", 0.25], ["As", "2d", "1/3", "2/3", 0.75]], "relaxed_in": "r²SCAN+rVV10", "starting_structure": "a guess, made by putting other elements into another crystal's structure, and relaxing or resizing it with learned potentials"}, "ground_state": {"method": "r²SCAN+rVV10", "program": "dft", "energy_above_hull_meV_per_atom": 0, "magnetic_order": "none"}, "notes_on_the_results": {"notes": ["Every transition is moved up by 0.13 eV, which makes the least direct gap 1.21 eV, as in HSE06. The band gap in HSE06 is 1.11 eV, and without phonons nothing is absorbed between the two.", "The transition across r²SCAN+rVV10's least direct gap, at Γ, is weak: its Kane energy 2|p|²/m is 0.39 eV, as a mean over polarisations (0.00 across c and 1.2 along c). The first transition at that point whose mean Kane energy is 1 eV or more lies 0.53 eV higher.", "Some polarisation reaches 1 per μm at 1.37 eV, and at 1.76 eV all of them do, a spread of 0.39 eV. By axis, it is first reached at 1.76 eV across c and 1.37 eV along c.", "Up to 8 eV, the mean ε₂, smoothed by 0.1 eV, has peaks of 9.3 at 3.2 eV and 11 at 4.4 eV.", "Light of 589 nm lies above the direct gap, so the index there is the real part of a complex one, which we haven't tested and which can change fast with the wavelength. The mean index rises by 0.2357 from 656 to 486 nm, for an Abbe number of 9.8, which doesn't count, since the crystal absorbs at or near those wavelengths.", "Sunlight (AM1.5G) offers 44.1 mA/cm² above the band gap of 1.11 eV, of which a film 500 nm thick on a mirror, with no reflection at its front, absorbs 31.9 by direct transitions. With only the radiative loss of a perfect absorber with that gap, a film's efficiency would be 23.6%.", "The remaining notes are on the crystal's structure and ground state.", "At its size, the gap in r²SCAN+rVV10 is typically 20 to 40% too narrow, by our tests, and can be under half the real one."]}, "run_times": {"this_property": ["HSE06 single point with band energies (6 atoms, 100 k-points, bands at 1 k-point): 11 s on 16 vCPUs (AMD EPYC).", "r²SCAN+rVV10 single point with independent-particle optics (6 atoms, 180 k-points, 79 bands, k·p interpolation between the k-points): 26 s on 4 vCPUs (AMD EPYC).", "r²SCAN+rVV10 single point with independent-particle optics (6 atoms, 180 k-points, 1 k-point for the optics, 21 empty bands): 26 s on 4 vCPUs (Intel Xeon).", "Together these used 6.4 vCPU-minutes."]}}